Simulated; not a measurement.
{"formula": "CsSn2MoF8", "space_group": "P-1", "property": "magnetic ground state among collinear orders", "method": {"name": "r²SCAN+U (U = 2.7 eV on Mo)", "program": "dft", "known_error": "On oxides and halides with a U in our tests, it told rightly whether a magnet has a net moment or is an antiferromagnet in 158 of 184, missed measured ordered moments by 0.3 μB on average, and gave an order to 10 of 11 that really have none. Its competing phases and elements may have used any of our builds. Put on one zero, their energies agreed within 0.13 meV per atom in nine of ten, but about one magnetic run in fifty ended in another state."}, "notes": ["The moments are spins alone, and a site's is that within a sphere whose radius is about 0.4 of its atom's shortest bond. That holds only a third to three quarters of a 4d or 5d ion's spin.", "The values with spin–orbit coupling rest on a further run, with no atom moved and the spins started along c. All the others leave it out.", "The gap in r²SCAN+U may be too narrow, but a U on Mo or W can also open a gap in a crystal that is really a metal."], "caution": "Some of these results are doubtful; see the notes after them.", "values": {"magnetic_order": "ferromagnetic", "kind_of_order_is_decided_in_this_method": false, "net_moment_μB_per_formula_unit": 3.0, "magnetisation_T": 0.15, "site_moments_μB": {"Mo": 1.77}, "with_spin_orbit": {"sizes_of_spin_moments_μB": {"Mo": 1.76}, "net_spin_moment_μB_per_formula_unit": 3.0}, "without_it_on_the_same_k_points": {"sizes_of_spin_moments_μB": {"Mo": 1.77}, "net_spin_moment_μB_per_formula_unit": 3.0}, "list_of_orders": [{"order": "spins opposed in none of the Mo–Mo pairs at 5.12 Å, none at 5.57 Å and all at 8.13 Å", "energy_meV_per_magnetic_atom": 0.0}, {"order": "parallel spins", "energy_meV_per_magnetic_atom": 0}, {"order": "spins opposed in all of the Mo–Mo pairs at 5.12 Å, none at 5.57 Å and all at 8.13 Å", "energy_meV_per_magnetic_atom": 0.1}, {"order": "spins opposed in all of the Mo–Mo pairs at 5.12 Å, none at 5.57 Å and none at 8.13 Å", "energy_meV_per_magnetic_atom": 0.1}]}, "structure": {"cell": {"a": 5.566, "b": 5.122, "c": 8.129, "alpha": 86.51, "beta": 93.31, "gamma": 84.08}, "sites": [["Cs", "1a", 0, 0, 0], ["Sn", "2i", 0.4521, 0.4902, 0.2946], ["Mo", "1b", 0, 0, 0.5], ["F", "2i", 0.079, 0.6871, 0.356], ["F", "2i", 0.2526, 0.8563, 0.6909], ["F", "2i", 0.2711, 0.1645, 0.3765], ["F", "2i", 0.2952, 0.4245, 0.0749]], "relaxed_in": "r²SCAN+U (U = 2.7 eV on Mo)", "starting_structure": "a calculated one from the Alexandria database"}, "ground_state": {"method": "r²SCAN+U", "program": "dft", "energy_above_hull_meV_per_atom": 31}, "notes_on_the_results": {"notes": ["By their coarse meshes of k-points, the list's energies can be several meV off.", "The lowest orders that were compared lie within 1 meV per magnetic atom of each other, so in this method the crystal would order only below about 10 K, if at all, unless other pairs of spins couple more strongly.", "The crystal's relaxation moved far from the starting structure.", "Started from a learned potential's guess instead, DFT relaxes the crystal into another form, with space group P-1 and 19.02 Å³ per atom, which is 16 meV per atom lower, and which the energy above the hull doesn't count. That form is ferromagnetic, with moments of up to 1.73 μB within atomic spheres.", "The magnetic order is undecided, since the lowest states are too close to rank with confidence. One of them has opposed spins and no net moment, and the values are for another.", "This is the lowest state found from 13 collinear starts. The list's distances and energies, per Mo, are from rougher runs with fewer k-points, on the structure relaxed from parallel spins. With the full k-points, and relaxed only where that promised a gain, the best other state lies within 0.1 meV per Mo of it. The gap depends on the order: in r²SCAN+U and on the same k-points, another state, with opposed spins and no net moment, has a gap that is 0.06 eV wider. In the rougher runs, an opposed order at +0.1 meV per Mo has a gap in r²SCAN+U that is 0.14 eV wider than parallel spins'. The list leaves out further states, from +0.3 up."]}}